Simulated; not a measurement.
{"property": "XPS core-level shifts at a defect", "host": "β-Ga₂O₃", "formula": "Ga2O3", "space_group": "C2/m", "defect": "Mg on a site of Ga next to Si on a site of Ga", "symbol": "Mg_Ga–Si_Ga(0)", "charge": 0, "series": ["Core-level shifts of Mg in β-Ga₂O₃", "Core-level shifts of Si in β-Ga₂O₃", "Core-level shifts of the host's atoms around a guest on a site of Ga next to Si on a site of Ga in β-Ga₂O₃"], "method": "Every value is calculated by DFT, and not measured, in the plane-wave PAW program VASP 6.6.1. The cell has 170 sites, on a lattice from r²SCAN in our DFT code, with one mean-value k-point, a cutoff of 410 eV, a finer grid for the density than usual and the PAW files Ga_d_GW, Mg_GW, O and Si_GW. The start is the lowest state of this charge in an earlier search of many sites, shapes and spins, in r²SCAN and HSE06. Its relaxation is in the meta-GGA r²SCAN, as a closed shell. That state's bonds, charges and core levels are used to choose at most three atoms, within 5.5 Å of the defect. On that structure, r²SCAN, the screened hybrid HSE06 and the GGA PBEsol give each one's binding energy as the difference of two total energies (ΔSCF), without and with a whole core hole. Its electron leaves the cell, the valence electrons relax, and the atoms and the other core electrons are held. The hole has no spin, and there is no spin–orbit coupling. Such an energy holds a constant of the PAW file, so only its shift is given, from a reference in the same supercell. Our own code aligns each cell with the perfect one by its far atoms' core levels, and takes out the potential of a charged defect's images, as Kumagai and Oba's point charges (Phys. Rev. B 89, 195205) in the crystal's calculated static permittivity. Bader charges are from critic2, with the smooth valence density summed in the whole density's basins, so they can differ from all-electron ones. The warm-ups start from neutral atoms' density, which in a charged cell draws a harmless warning from VASP's mixer (BRMIX).", "definitions": "A positive shift is to a higher binding energy. It's that between two peaks of one sample, with one Fermi level, in the limit of few defects. A defect that moves the Fermi level also moves all the peaks together, which isn't counted. A charged defect's own potential is counted, with no screening by free carriers or by a nearby defect of the other sign. The initial-state part is from the Kohn–Sham core level in the ground state, and the screening part is the rest, which is negative where the electrons screen the hole better than at the reference. The final state is the one that an SCF with a closed shell reached, and there are no satellites, widths or intensities. Few atoms lie beside a dilute defect, so a shift doesn't show that its peak could be seen. A small v is a vacancy.", "lab_check": "This method missed its lab check, whose mark was a mean miss of 25%. On 36 shifts of a host's atom with one or two known bonds changed, r²SCAN's mean miss was 0.63 eV, or 56% of the measured shifts' mean size (59% in HSE06 and 52% in PBEsol). Of the 34 that were measured at 0.3 eV or more, it gave 33 the right sign and 1 almost no shift, but it gave the smaller shift of Si–H in silicon the wrong sign. All are lines of O, C, Si, Ge or As, so no metal's line was checked, and none was measured at a lone defect in a bulk crystal. They are of the same bond at a surface, at an interface or in a film, where its strain, screening and charge differ. Our shift was too large in 13 of the 14 where our defect was charged (mostly O–H), and too small in 15 of the 22 where it was neutral. On 6 shifts between two forms of a guest, mostly in heavily doped or implanted samples, r²SCAN's mean miss was 2.55 eV (89%), with every sign right. Most of that miss is from two shifts in SiO₂ between forms of opposite charge, which it made about 2.5 times too large.", "known_error": "In our tests in r²SCAN, a cell about twice as large moved 35 shifts at 16 charged defects by a mean 0.02 eV (1.5% of their mean size) and at most 0.08, and 12 shifts at 6 neutral ones by a mean 0.04 eV (6%) and at most 0.15, at a deep defect in silicon. A cutoff of 600 eV with harder PAW files for the light elements moved 20 shifts by a mean 0.01 eV (0.7%). Like atoms' core levels in the perfect cells differ by up to 0.04 eV, and mostly by under 0.01, so a shift of under 0.1 eV means little. Searching 61 defects again, with three times the random moves, found a lower state at 7 of their 183 stable charges (4%).", "notes": ["In our test on one pair of gas molecules, the frozen core of this PAW file for Mg made the Mg 2p shift 13% larger than all-electron ΔSCF's in PySCF.", "In our tests on a few gas molecules, the frozen core of this PAW file for Si made Si 2p shifts about 10% larger than all-electron ΔSCF's in PySCF with bonds to F or Cl, and about 20% with bonds to O."], "lines": [{"line": "Mg 2p", "atom": "Mg1", "which": "the defect's own Mg", "neighbours_in_r²SCAN": "6 O at 2.00 to 2.12 Å", "Bader_charge_in_r²SCAN_e": 1.69, "against": "the line of Mg_Ga(-1) in the same crystal", "shift_eV": {"r²SCAN": 0.54, "HSE06": 0.55, "PBEsol": 0.52}, "agreement_between_methods": "The three methods agree on the sign. They span 0.03 eV, or 6% of their mean size.", "parts_in_r²SCAN_eV": {"initial_state": 0.51, "screening": 0.03}, "alignment_and_images_included_in_r²SCAN_eV": 0.3, "reference_sites_in_r²SCAN": [{"neighbours": "6 O at 1.99 to 2.14 Å", "Bader_charge_e": 1.69}]}, {"line": "Si 2p", "atom": "Si2", "which": "the defect's own Si", "neighbours_in_r²SCAN": "4 O at 1.63 to 1.67 Å", "Bader_charge_in_r²SCAN_e": 3.2, "against": "the line of Si_Ga(+1) in the same crystal", "shift_eV": {"r²SCAN": -0.39, "HSE06": -0.4, "PBEsol": -0.38}, "agreement_between_methods": "The three methods agree on the sign. They span 0.02 eV, or 5% of their mean size.", "parts_in_r²SCAN_eV": {"initial_state": -0.42, "screening": 0.03}, "alignment_and_images_included_in_r²SCAN_eV": -0.32, "reference_sites_in_r²SCAN": [{"neighbours": "4 O at 1.65 to 1.66 Å", "Bader_charge_e": 3.2}]}, {"line": "O 1s", "atom": "O3", "which": "the O whose bonds the defect changes most, or one of several such, which is on or near a site of its own, 1.6 Å from the nearest part of the defect", "neighbours_in_r²SCAN": "1 Si at 1.63 Å, 1 Ga at 1.87 Å and 1 Mg at 2.09 Å", "Bader_charge_in_r²SCAN_e": -1.52, "against": "the line of O on the same kind of site in the perfect crystal", "shift_eV": {"r²SCAN": 0.57, "HSE06": 0.55, "PBEsol": 0.5}, "shift_from_the_mean_line_of_all_its_sites_eV": {"r²SCAN": 0.69, "HSE06": 0.68, "PBEsol": 0.61}, "agreement_between_methods": "The three methods agree on the sign. They span 0.07 eV, or 13% of their mean size.", "parts_in_r²SCAN_eV": {"initial_state": 0.1, "screening": 0.47}, "alignment_and_images_included_in_r²SCAN_eV": -0.03, "reference_sites_in_r²SCAN": [{"share": 0.33, "neighbours": "4 Ga at 1.87 to 2.08 Å", "Bader_charge_e": -1.31, "shift_from_the_mean_eV": 0.1}, {"is_this_atom's": true, "share": 0.33, "neighbours": "3 Ga at 1.84 to 1.94 Å", "Bader_charge_e": -1.3, "shift_from_the_mean_eV": 0.12}, {"share": 0.33, "neighbours": "3 Ga at 1.84 to 1.94 Å", "Bader_charge_e": -1.3, "shift_from_the_mean_eV": -0.22}]}], "structure_in_r²SCAN": {"shape": "One Mg lies on a 6-fold site of Ga, with 6 O at 2.00 to 2.12 Å. One Si lies on a 4-fold site of Ga, with 4 O at 1.63 to 1.67 Å. Those two atoms are 3.35 Å apart. The site of Ga that holds Mg is of kind 2 of 2, which has 6 O at 1.94 to 2.07 Å in the perfect crystal. The site of Ga that holds Si is of kind 1 of 2, which has 4 O at 1.84 to 1.87 Å in the perfect crystal.", "largest_force_eV_per_Å": 0.02, "triplet_above_the_closed_shell_at_this_structure_and_k_point_eV": 3.6, "nearest_and_most_shifted_atoms": {"columns": "atom, x, y and z (Å from the defect's middle), Bader charge (e), and initial-state shift (eV; Ga 2p, Mg 2p, O 1s and Si 2p) from its own site in the perfect crystal, or for one of the defect's own atoms from its reference", "rows": ["Mg1 1.459 -0.750 0.327 +1.69 +0.51", "Si2 -1.459 0.750 -0.327 +3.20 -0.42", "O3 -0.589 -0.605 -0.074 -1.52 +0.10", "O4 -1.892 0.762 -1.921 -1.50 +0.43", "O5 -0.563 2.114 -0.061 -1.48 +0.50", "O6 -2.677 0.770 0.812 -1.51 +0.14", "O7 1.808 -2.321 -0.862 -1.35 -0.76", "O8 1.864 0.812 -0.870 -1.35 -0.72", "O9 3.398 -0.762 1.061 -1.35 -0.58", "O10 1.302 0.818 1.736 -1.34 -0.42", "O11 1.287 -2.327 1.734 -1.35 -0.50", "Ga12 1.491 2.227 0.323 +1.99 -0.03", "Ga13 -1.456 -2.242 -0.309 +1.92 +0.18", "Ga14 -1.465 3.749 -0.302 +1.92 +0.29", "Ga15 1.456 -3.774 0.310 +2.00 -0.26", "Ga16 3.162 -2.268 2.394 +2.00 -0.21"]}, "references": {"Mg_Ga(-1)": "One Mg lies on a 6-fold site of Ga, with 6 O at 1.99 to 2.14 Å. The site of Ga that holds Mg is of kind 2 of 2, which has 6 O at 1.94 to 2.07 Å in the perfect crystal.", "Si_Ga(+1)": "One Si lies on a 4-fold site of Ga, with 4 O at 1.65 to 1.66 Å. The site of Ga that holds Si is of kind 1 of 2, which has 4 O at 1.84 to 1.87 Å in the perfect crystal."}, "primitive_cell_Å": ["0.0000 3.0398 0.0000", "-1.3888 0.0000 5.6410", "6.1283 -1.5199 0.0022"], "supercell_matrix": [[-2, -2, -1], [-4, 1, 0], [1, -1, -2]], "nearest_image_Å": 12.6}, "run_times": ["r²SCAN relaxation in VASP, with core levels and a triplet's single point, 3 runs (170 atoms): 1,780 to 1,905 s each on 16 vCPUs (AMD EPYC, Intel Xeon).", "r²SCAN relaxation of the perfect cell in VASP, with core levels (170 atoms): 1,010 s on 16 vCPUs (AMD EPYC).", "r²SCAN single point in VASP, and its Bader charges in critic2, 4 runs (170 atoms): 614 to 847 s each on 16 vCPUs (AMD EPYC).", "r²SCAN single points without a core hole and with each, in VASP, from a semilocal warm-up, 4 runs (170 atoms): 930 to 2,215 s each on 16 vCPUs (AMD EPYC).", "HSE06 single point without a core hole, in VASP, from a semilocal warm-up, 4 runs (170 atoms): 2,111 to 3,511 s each on 16 vCPUs (AMD EPYC, Intel Xeon).", "HSE06 single point with a core hole, in VASP, from a semilocal warm-up, 8 runs (170 atoms): 2,447 to 3,415 s each on 16 vCPUs (AMD EPYC, Intel Xeon).", "PBEsol single points without a core hole and with each, in VASP, from a semilocal warm-up, 4 runs (170 atoms): 570 to 1,663 s each on 16 vCPUs (AMD EPYC).", "PBEsol single point without a core hole, in VASP, from a semilocal warm-up (170 atoms): 371 s on 16 vCPUs (AMD EPYC)."]}